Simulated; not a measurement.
{"formula": "CaLa2Sn9", "space_group": "P4/mmm", "property": "Bader charges", "method": {"name": "r²SCAN, with Bader's analysis of the density", "program": "our DFT code", "known_error": "In our tests on over 100 crystals, our DFT code's and VASP's mean charges of an element differed by 0.01 e in the median, and by about 0.3 e at most, in perchlorates, where our DFT code's match a calculation with all the electrons."}, "notes": ["Sites are numbered by element in the order of the structure's list, and are given only where an element's atoms differ by 0.05 e or more.", "A Bader charge is not an oxidation state: in a salt it's usually smaller, and in an alloy it also counts how the atoms share the space.", "Our own script averages the atoms' charges, and gives any maximum of the density on a bond between two like atoms of a non-metal or metalloid to those atoms.", "Electrons between the atoms, as in an electride, count as an atom's unless the density has a maximum there.", "The values leave out spin–orbit coupling.", "The remaining notes are on the crystal's structure and ground state.", "r²SCAN puts grey tin, the reference for Sn, about 0.1 eV per atom too far below white tin, the metal (against the real difference in Mehl et al., arXiv:2010.07168). So a metal's formation energy can be about 0.1 eV too high for each Sn atom, as our fit to measured intermetallics also finds, with a wide scatter. That changes its energy above the hull only where elemental Sn is a competing phase."], "values": {"mean_charges_e": {"Ca": 1.33, "La": 1.34, "Sn": -0.45}, "charges_of_unlike_sites_e": {"Sn1": -0.4, "Sn2": -0.46, "Sn3": -0.46, "Sn4": -0.44}, "mean_basin_volumes_Å3": {"Ca": 14.4, "La": 23.0, "Sn": 29.7}}, "structure": {"cell": {"a": 4.782, "c": 14.321}, "sites": [["Ca", "1a", 0, 0, 0], ["La", "2g", 0, 0, 0.3336], ["Sn", "1c", 0.5, 0.5, 0], ["Sn", "2e", 0, 0.5, 0.5], ["Sn", "2h", 0.5, 0.5, 0.3301], ["Sn", "4i", 0, 0.5, 0.1622]], "relaxed_in": "r²SCAN", "starting_structure": "a calculated one from the Alexandria database"}, "ground_state": {"method": "r²SCAN", "program": "our DFT code", "energy_above_hull_meV_per_atom": 19, "magnetic_order": "none"}, "run_times": {"this_property": ["Our DFT code, r²SCAN single point with Bader charges (12 atoms, 300 k-points): 31 s on 4 vCPUs (AMD EPYC)."]}}